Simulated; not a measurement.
{"formula": "ZrIn3", "space_group": "Pm-3m", "property": "Bader charges", "method": {"name": "r²SCAN, with Bader's analysis of the density", "program": "our DFT code", "known_error": "In our tests on over 100 crystals, our DFT code's and VASP's mean charges of an element differed by 0.01 e in the median, and by about 0.3 e at most, in perchlorates, where our DFT code's match a calculation with all the electrons."}, "notes": ["A Bader charge is not an oxidation state: in a salt it's usually smaller, and in an alloy it also counts how the atoms share the space.", "Our own script averages the atoms' charges, and gives any maximum of the density on a bond between two like atoms of a non-metal or metalloid to those atoms.", "Electrons between the atoms, as in an electride, count as an atom's unless the density has a maximum there."], "caution": "The crystal's structure or ground state is in some doubt; see the notes after the results.", "values": {"mean_charges_e": {"Zr": 1.16, "In": -0.39}, "mean_basin_volumes_Å3": {"Zr": 17.8, "In": 23.9}}, "structure": {"cell": {"a": 4.475}, "sites": [["Zr", "1a", 0, 0, 0], ["In", "3c", 0, 0.5, 0.5]], "relaxed_in": "r²SCAN", "starting_structure": "a calculated one from the Alexandria database"}, "ground_state": {"method": "r²SCAN", "program": "our DFT code", "energy_above_hull_meV_per_atom": 56, "magnetic_order": "none"}, "notes_on_the_results": {"notes": ["The remaining notes are on the crystal's structure and ground state.", "The crystal lies 56 meV per atom above another structure of this formula, one from the Materials Project in space group I4/mmm."]}, "run_times": {"this_property": ["Our DFT code, r²SCAN single point with Bader charges (4 atoms, 2,916 k-points): 14 s on 4 vCPUs (Intel Xeon)."]}}